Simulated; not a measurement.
{"formula": "GdAl2", "space_group": "Fd-3m", "property": "the elastic constants, and the bulk, shear and Young's moduli", "method": {"name": "small strains, starting from the crystal as relaxed in PBE", "program": "our DFT code", "run_in": "PBE", "as_run": ["Our DFT code strained the relaxed crystal, in PBE."], "in_general": "The cell is strained slightly along each independent direction, its atoms are relaxed, and the elastic constants are read from the stresses, in the ground state's own method and magnetic order. The moduli are Hill's means for a dense polycrystal at 0 K. They say how a perfect crystal gives at first, and nothing of when it yields or breaks. Our DFT code, VASP or ABINIT gives the forces and stresses, and our own scripts fit the constants to them. Outside our DFT code they also relax the atoms, and they correct VASP's stress for its cutoff."}, "notes": ["Our DFT code strained the relaxed crystal, in PBE."], "structure": {"origin_choice": 2, "cell": {"a": 7.914}, "sites": [["Gd", "8a", 0.125, 0.125, 0.125], ["Al", "16d", 0.5, 0.5, 0.5]], "relaxed_in": "PBE", "starting_structure": "a calculated one from the Materials Project"}, "values": {"bulk_modulus_in_GPa": 76, "shear_modulus_in_GPa": 61, "Young's_modulus_in_GPa": 143}, "notes_on_the_results": {"notes": ["Elastic constants in GPa (atoms relaxed under strains of about 2%): C₁₁ = 162, C₁₂ = 32.7, C₄₄ = 58.0.", "A polycrystal, by Hill's mean: bulk modulus 75.7 GPa, shear modulus 60.5 GPa, Young's modulus 143 GPa, Poisson's ratio 0.18."]}, "run_times": {"this_calculation": ["Our DFT code, PBE relaxation in a fixed cell for the elastic constants, 3 runs (6 atoms, 12×12×12 k-mesh, spin-polarised): from 7 s (1 step) to 35 s (3 steps) on 16 vCPUs, summing to 74 s."]}}